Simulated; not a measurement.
{"formula": "Ag2ZnIn2S5", "space_group": "Cm", "property": "point defect", "of": {"defect": "Mg on In's site", "site": ["In", "2a", 0.8092, 0, 0.8003]}, "method": {"name": "HSE06 supercell at one k-point, with the atoms held where r²SCAN left them after a search in PBEsol, and corrected for its size", "program": "VASP 6.6.1, with our DFT code for the band gap and the permittivities, and pydefect 0.10.1 for the correction", "known_error": "Only two deep acceptors' levels were checked, which were 0.06 and 0.13 eV deeper than measured."}, "notes": ["Only the nearest neighbours are listed, so longer bonds may be left out.", "A shallow level's depth isn't the hybrid's own, since the model takes its mass and permittivity from the study in r²SCAN.", "The remaining notes are on the crystal's structure and ground state.", "r²SCAN puts Cu's and Ag's filled d levels too high, so such a compound's gap is typically 0.6 to 1.1 eV too narrow, and can close."], "caution": "Some of these results are doubtful; see the notes after them.", "structure": {"cell": {"a": 20.972, "b": 3.984, "c": 5.849, "beta": 106.12}, "sites": [["Ag", "2a", 0, 0, 0], ["Ag", "2a", 0.2118, 0, 0.206], ["Zn", "2a", 0.4117, 0, 0.4127], ["In", "2a", 0.6032, 0, 0.6118], ["In", "2a", 0.8092, 0, 0.8003], ["S", "2a", 0.1066, 0, 0.8678], ["S", "2a", 0.3167, 0, 0.067], ["S", "2a", 0.5033, 0, 0.2746], ["S", "2a", 0.7061, 0, 0.4747], ["S", "2a", 0.903, 0, 0.6209]], "relaxed_in": "r²SCAN", "starting_structure": "a calculated one, made by putting other elements into a structure from the Materials Project or the Crystallography Open Database and relaxing it with the learned potential PET-OMat"}, "values": {"host_band_gap_eV": 1.24, "stable_charges": [0, -1], "transition_levels": [{"charges": "0/-1", "above_valence_band_eV": 0.11, "below_conduction_band_eV": 1.13, "kind": "shallow acceptor"}]}, "ground_state": {"method": "r²SCAN", "program": "our DFT code", "energy_above_hull_meV_per_atom": 21, "magnetic_order": "none"}, "notes_on_the_results": {"notes": ["Charges from +1 to −1 were calculated, in a supercell of 50 atoms whose images lie 9.9 Å apart. There, at one mean-value k-point, away from Γ, VASP relaxed ten defect structures with PBEsol, and then, with r²SCAN, the best at each charge that the defect held. A relaxation stops, often at its first step in the second functional, once it is predicted to gain under 4 meV more in the first or 8 meV in the second, and that gain is counted. One that runs out of steps may have up to 50 meV left. The size correction (after Kumagai and Oba) uses a static permittivity of 9.2 to 10.2 by axis. Of two sites it is on the one that is lowest at a charge of −1, by 0.36 eV in PBEsol. Its other charges were started only there, and on another site its levels may differ.", "VASP then ran HSE06 on two of the defect's structures and on the perfect cell, with the atoms held. Those are the states that were stable in r²SCAN or might become so, and the hybrid hasn't tested any other charge. The valence-band top is the perfect cell's highest level, moved by r²SCAN's step from its k-point to the true top, and the gap of 1.2 eV is HSE06's by our DFT code.", "As the Fermi level rises through the gap, the defect's charge goes from 0 to −1. (0/−1) is shallow: no deeper state of its hole was found, and a hydrogen-like model with a calculated band mass of 0.79 free-electron masses binds it by roughly 0.11 eV. No positive state was found to be stable in the gap.", "Counting from the valence-band top, the study from r²SCAN's energies, in the same gap, has (0/−1) shallow, about 0.11 eV from the valence-band top by a hydrogen-like model.", "At a charge of −1, it has 4 S at 2.40 to 2.46 Å, where In had 4 S at 2.45 to 2.51 Å.", "In HSE06 some of the charge is in a band at a charge of 0, so that state is left out.", "These further numbers aren't settled. A state at a charge of 0 isn't counted, since some of the charge is in a band. If it is counted, then by HSE06's own states, at 0 and −1, (0/−1) lies 0.19 eV above the valence-band top. The energy of so spread a hole depends on the cell. At its one k-point, the perfect crystal's highest filled level lies 0.11 eV below the valence-band top, and the hole gains up to 0.11 eV by exchange with itself."]}, "run_times": {"this_property": ["Our DFT code, r²SCAN single point (10 atoms, 40 k-points): 11 s on 4 vCPUs (Intel Xeon Platinum 8259CL).", "Our DFT code, HSE06 single point (10 atoms, 100 k-points): 4.2 min on 16 vCPUs (AMD EPYC).", "Our DFT code, r²SCAN single point with band energies (10 atoms, 100 k-points, bands at 4 k-points): 17 s on 4 vCPUs (AMD EPYC).", "Our DFT code, r²SCAN DFPT Γ-point phonons, permittivity and Born charges with their ground state (10 atoms, 160 k-points, further k-points of its own for the field's response): 12 min on 4 vCPUs (Intel Xeon Platinum 8124M).", "pydefect, finite-size charge corrections, 10 runs: 2 to 4 s each on 4 vCPUs, summing to 27 s.", "Its runs, timed or not, include those on the perfect crystal, and the semilocal search for the defect's structures."]}}